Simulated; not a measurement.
{"formula": "Zr6MnTe2", "space_group": "P-62m", "property": "surface energy and work function", "of": {"face": "(1 1 -2 0)", "terminations": ["2 Zr, with MnTe2 at 0.94 Å beneath it as cut", "Zr, with 2 Zr at 0.29 Å beneath it as cut"]}, "method": {"name": "r²SCAN on a slab", "program": "dft", "known_error": "In our r²SCAN tests on four faces of Fe and Ni, work functions were 0.25 to 1.0 eV too low, and Fe's mean surface energy matched measurement; other magnets' are untested."}, "notes": ["The slab was started in the crystal's magnetic order, and no other was tried at the face.", "The surface stress is rough: in our test on one face of a metal, it went from 0.8 to 1.9 N/m with the mesh and the thickness.", "The moments are sizes, for each element's outermost atoms, however deep those lie. Each is within a sphere whose radius is about 0.4 of its atom's shortest bond, so a change in that bond at the face changes the value by that alone.", "The cut breaks 19.9 Zr–Zr (3.30 to 3.33 Å), 15.9 Zr–Te (3.00 to 3.01 Å) and 2.0 Zr–Mn (3.17 Å) bonds per nm², for the two new faces together.", "The slab's two sides differ, so its energy and stress are their means, and any pair of numbers is in the order of the terminations.", "The slab is bare and stoichiometric. A learned potential (PET-OMat) chose its cut and starting positions, from which r²SCAN relaxed it, with its middle held. A reconstruction may have been missed, and no other thickness was tried.", "The values leave out spin–orbit coupling.", "The remaining notes are on the crystal's structure and ground state.", "r²SCAN can give a metal moments that are too large, or that the real one lacks, and can choose the wrong order."], "structure": {"cell": {"a": 7.752, "c": 3.738}, "sites": [["Zr", "3f", 0.4085, 0, 0], ["Zr", "3g", 0.7588, 0, 0.5], ["Mn", "1a", 0, 0, 0], ["Te", "2d", "1/3", "2/3", 0.5]], "relaxed_in": "r²SCAN", "starting_structure": "a calculated one from the Materials Project", "slab": {"atoms": 27, "thickness_A": 11.6, "surface_cell": {"a": 3.74, "b": 13.43, "gamma": 90.0}}}, "values": {"mean_surface_energy_J_per_m2": 1.28, "work_function_eV": [3.11, 3.36], "mean_tensile_surface_stress_averaged_over_directions_N_per_m": 0.5, "outer_atoms_move_out_from_slab_middle_A": [{"Zr": -0.12}, {"Zr": 0.08}], "moment_within_spheres_of_topmost_atoms_μB": [{"Mn": 2.27}, {"Mn": 2.7}], "their_moment_within_spheres_in_the_crystal_μB": [{"Mn": 2.75}, {"Mn": 2.75}]}, "ground_state": {"method": "r²SCAN", "program": "dft", "energy_above_hull_meV_per_atom": 0, "magnetic_order": "ferromagnetic"}, "notes_on_the_results": {"notes": ["Another cut of this face gives 1.32 J/m², as the mean of its two sides."]}, "run_times": {"this_property": ["The learned potential PET-OMat, first guess at the structure, which DFT may not use (9 atoms): 11 s on 4 vCPUs (AMD EPYC).", "The learned potential PET-OMat, screening and relaxations of candidate slabs, 3 runs (at most 96 atoms): from 37 s (1 face) to 2.1 min (9 faces) on 16 vCPUs, summing to 3.9 min.", "r²SCAN relaxation in a fixed cell, 4 runs (spin-polarised, cell with vacuum): from 47 s (18 atoms, 50 k-points, 6 steps) to 4.1 min (27 atoms, 25 k-points, 11 steps) on 16 vCPUs, summing to 10 min.", "r²SCAN single point, 3 runs (spin-polarised, cell with vacuum): from 71 s (18 atoms, 105 k-points) to 3.6 min (27 atoms, 75 k-points) on 16 vCPUs (Intel Xeon), summing to 6.9 min.", "r²SCAN single point, 4 runs (spin-polarised): from 75 s (9 atoms, 882 k-points) to 12 min (27 atoms, 75 k-points, cell with vacuum) on 4 vCPUs, summing to 21 min.", "Together these used 7.1 vCPU-hours.", "These runs were for 4 cuts of its faces together."]}}